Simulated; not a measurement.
{"fragment": "CH3CH", "formula": "C2H4", "face": "Al₃Ti(110)", "about": "Part of a network of reactions for the thermal atomic layer deposition of Al3Ti on itself. The slab was cut from the crystal at rev-vdW-DF2's lattice (a = 3.833, c = 8.610 Å), and is 8.1 Å thick, with its lowest 57% of atoms held and Al outermost. In rev-vdW-DF2 it had the lowest surface energy of 23 endings of 9 low-index faces that aren't polar, each in its smallest cell, at chemical potentials midway between those of the film's equilibria with its two neighbouring solids. In rev-vdW-DF2's tests of this slab with Cl, CO and an adatom, a finer k-mesh than the energies' moved an energy of adsorption by up to 0.03 eV (1.9%), a wider cell (where the site was the same) by 0.007 eV (0.5%), and more held layers by 0.07 eV (4.5%), where the percentages are of those energies' mean size.", "method": "Plane-wave PAW DFT. rev-vdW-DF2 made the structures and vibrations, from starts that learned potentials proposed, and r²SCAN+rVV10, optB88-vdW and RPBE are single points on those structures. optB88-vdW is close kin to rev-vdW-DF2, so their agreement shows little, and RPBE has no dispersion, so it binds large fragments too weakly. A star marks what is adsorbed. Each fragment is alone in its cell on a clean face, where a film that grows is crowded and rough. Energies are electronic, with no zero-point energy unless they say so. The slab is Al66Ti18, with its lowest 48 atoms held, in a cell of 1.40 nm² by 25 Å, with a dipole correction. Its k-mesh is 2×2 shifted for structures and 3×3 shifted for energies, which are extrapolated from a Gaussian smearing of 0.2 eV. Each energy had a search for lower electronic states. rev-vdW-DF2's also tested for a magnet, and the other methods have spin only where it found one. Free molecules and solids were relaxed in rev-vdW-DF2 too, in cells and meshes of their own, and each method has one cutoff for them and the slab. Atoms count as bonded within 1.22 times the sum of their covalent radii plus 0.1 Å, and hollows of different stacking aren't told apart. Wavenumbers are with the slab held still, so by the reduced mass the stretch of a bond to one of its atoms is too low, by up to about half where that atom is much the lighter.", "search": "The learned potential PET-MAD relaxed 40 starts, which were made by docking it at random sites. It then tried 16 changes to the lowest. Another learned potential relaxed 96 more starts. DFT relaxed 5 of the proposed structures.", "known_errors": ["Against 9 binding energies of H, O and small molecules on Ru, Rh and Ir, derived from measurements, the mean absolute error was 0.33 eV (29% of the mean size) in rev-vdW-DF2, 0.49 (43%) in r²SCAN+rVV10, 0.33 (29%) in optB88-vdW and 0.29 (25%) in RPBE. In rev-vdW-DF2, all of them were too strong. RPBE's error is mostly that of NH₃ and two alkanes, which it binds too weakly or not at all. In rev-vdW-DF2, 7 differences between them of over 0.2 eV (0.61 on average) were 25% off, and 100% had the right sign. So rev-vdW-DF2 missed our pass mark (0.2 eV and 25%, with differences under 50% off and 85% right in sign). Trends between faces are barely tested. No measured case had a halogen, a precursor or a large ligand, or was on Mo or a compound.", "A random 75 early fragments were searched again, about three times as hard and from another seed. In rev-vdW-DF2 that found a state over 0.1 eV lower (3% of a mean formation energy) in 6 of them, by at most 0.8 eV. The larger ones among them had had about 50 to 65 starts on PET-MAD, where later ones have 112."], "formation_energy_eV": {"reaction": "2 CH4(g) → CH3CH* + 2 H2(g)", "rev-vdW-DF2": 1.57, "r²SCAN+rVV10": 1.78, "optB88-vdW": 1.51, "RPBE": 2.25, "range": "0.74 eV, 42% of their mean size (0.27 eV without RPBE)", "signs": "agree"}, "in_rev-vdW-DF2": {"bonded": "C to 2 Al and 1 Ti; H to 1 Ti", "bonds_to_the_slab_Å": {"C1–Al(s)": [1.99, 1.99], "C1–Ti(s)": [2.59], "H2–Ti(s)": [2.02]}, "own_bonds_Å": {"C1–H2": 1.15, "C1–C3": 1.54, "C3–H4": 1.1, "C3–H5": 1.1, "C3–H6": 1.1}, "bader_charge_e": -1.46, "bader_charges_e": {"C1": -1.4, "H2": -0.09, "C3": 0.05, "H4": -0.01, "H5": -0.01, "H6": -0.01}, "work_function_eV": {"clean": 4.3, "with_it": 4.18}, "d_band_centre_of_the_bonded_atoms_when_clean_eV": 1.23, "largest_move_of_a_slab_atom_Å": 0.2, "wavenumbers_cm-1": "91 102 214 219 425 430 618 962 993 1004 1351 1389 1429 1444 2442 2900 2943 2988", "poses_and_their_eV_above_it_on_the_structures_mesh": [["C to 2 Al and 1 Ti; H to 1 Ti", 0.0], ["C to 2 Al", 0.02], ["C to 2 Al", 0.06]], "structure_Å": "C1 0.00 0.00 1.03; H2 -0.01 1.12 0.82; C3 0.02 -0.02 2.57; H4 0.02 -1.05 2.96; H5 0.91 0.49 2.98; H6 -0.87 0.48 3.00; Ti(s) 0.00 1.33 -1.18; Al(s) -1.48 -0.94 0.08; Al(s) 1.48 -0.93 0.07"}, "run_times": ["a search for a fragment's poses with the learned potential PET-MAD (90 atoms): 147 s on 16 vCPUs (AMD EPYC).", "relaxations with a learned potential, and not DFT (90 atoms): 12 s on one shared H100.", "rev-vdW-DF2 relaxation of a slab, 6 runs (84 to 90 atoms): 22 to 513 s each on 16 vCPUs (AMD EPYC, Intel Xeon).", "rev-vdW-DF2 single point on a slab, with a search for lower electronic states, 4 runs (84 to 90 atoms): 16 to 856 s each on 16 vCPUs (AMD EPYC, Intel Xeon).", "r²SCAN+rVV10 single point on a slab, with a search for lower electronic states, 2 runs (84 to 90 atoms): 87 to 124 s each on 16 vCPUs (AMD EPYC).", "optB88-vdW single point on a slab, with a search for lower electronic states, 2 runs (84 to 90 atoms): 23 to 46 s each on 16 vCPUs (AMD EPYC).", "RPBE single point on a slab, with a search for lower electronic states, 2 runs (84 to 90 atoms): 21 to 38 s each on 16 vCPUs (AMD EPYC).", "rev-vdW-DF2 force constants of an adsorbate by finite differences in the DFT code (90 atoms): 408 s on 16 vCPUs (AMD EPYC)."]}